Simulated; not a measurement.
{"formula": "La3IrAu", "space_group": "Cmcm", "property": "orbital make-up of the electronic states", "method": {"name": "r²SCAN, with Löwdin's projections of the states", "program": "our DFT code", "known_error": "In our tests on 61 crystals, our DFT code and VASP agreed within 0.05 eV on a centre and 1 point on a share nine times in ten, but another choice of orbitals often changes a share by 10 to 60% of itself, and typically moves a centre by 0.1 eV, or by 0.3 for an early metal's d and 0.7 for a metal's p."}, "notes": ["Our DFT code projects the states on free atoms' orbitals, made orthogonal by Löwdin's method, and our own script averages over energy, so counts and shares are approximate.", "A shell's centre is the mean energy of the middle 80% of its filled states, over all its element's atoms, and its marks are the means around their 10% and 90% points. Its count includes its share of the bonds, so a formally empty shell has one too.", "Energies are from the Fermi level, and states are counted down to −12 eV, or −17 for La 5d. A shell may have gaps between its marks, so its centre is a mean and needn't be a level. Weight in a distant band can pull a mark far out, and the centre too.", "Densities of states are of both spins, and are converged to about 5%, except beside narrow peaks and in dips. Those at the Fermi level are averaged over about 0.1 eV, so beside a steep edge they take in its tail.", "The rest of the states lies in shells that aren't named, such as most elements' outer s, or in no orbital, as between the atoms. Most metals' empty p shells aren't projected on, so their neighbours' counts and shares take in part of that weight.", "The d shell of La is wide enough to take in part of the neighbours' states, so its weight in the filled states and at the Fermi level can be too high.", "The f shell of La is empty in the free atom, so its count is mixed in from other states, and its weight in the filled states and at the Fermi level depends much on the projection.", "These states are calculated without spin–orbit coupling, which would split Au 5d and Ir 5d."], "values": {"filled_shells": {"La 5d": {"electrons_per_atom": 2.1, "centre_eV": -2.18, "lower_mark_eV": -4.6, "upper_mark_eV": -0.3}, "La 4f": {"electrons_per_atom": 0.2, "centre_eV": -2.22, "lower_mark_eV": -4.2, "upper_mark_eV": -0.2}, "Ir 5d": {"electrons_per_atom": 7.9, "centre_eV": -2.99, "lower_mark_eV": -3.5, "upper_mark_eV": -2.5}, "Au 5d": {"electrons_per_atom": 9.6, "centre_eV": -4.94, "lower_mark_eV": -5.1, "upper_mark_eV": -4.7}}, "states_at_the_fermi_level_per_eV_per_atom": 0.87, "mean_states_per_eV_per_atom_in_ranges_from_the_fermi_level": {"−1.5 to 0 eV": 0.6, "−0.3 to 0 eV": 0.71, "0 to 0.3 eV": 1.01, "0 to 1.5 eV": 1.43}, "shares_at_the_fermi_level_percent": {"La 5d": 68, "La 4f": 7, "Ir 5d": 3, "Au 5d": 1, "the rest": 20}, "states_at_the_fermi_level_per_eV_per_atom_of_its_element": {"La 5d": 0.98, "La 4f": 0.11, "Ir 5d": 0.15, "Au 5d": 0.061}}, "structure": {"cell": {"a": 4.207, "b": 13.44, "c": 10.76}, "sites": [["La", "4c", 0, 0.0822, 0.25], ["La", "8f", 0, 0.3638, 0.0599], ["Ir", "4a", 0, 0, 0], ["Au", "4c", 0, 0.7497, 0.25]], "relaxed_in": "r²SCAN", "starting_structure": "a calculated one from the Alexandria database"}, "ground_state": {"method": "r²SCAN", "program": "our DFT code", "energy_above_hull_meV_per_atom": 12, "magnetic_order": "none"}, "notes_on_the_results": {"notes": ["Within 1.5 eV of the Fermi level the density of states, per eV and atom and averaged over about 0.1 eV, is highest (1.78) at the upper end of that range. Within 1.5 eV of the Fermi level it is lowest (0.47) at −0.90 eV."]}, "run_times": {"this_property": ["Our DFT code, r²SCAN single point with density of states (10 atoms, 324 k-points, 1,536-point k-mesh for the density of states): 57 s on 16 vCPUs (AMD EPYC)."]}}